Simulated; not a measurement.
{"formula": "Cs2Ag2TiS4", "space_group": "P4_2/mcm", "property": "an insulator's quasiparticle gap, as photoemission measures it", "method": {"name": "G₀W₀, starting from the crystal as relaxed in r²SCAN+rVV10", "program": "dft", "settings": {"start": "r²SCAN"}, "as_run": ["G₀W₀ from r²SCAN, by the DFT code, on the structure that r²SCAN+rVV10 relaxed in the DFT code, with the screening's full dependence on frequency and without spin–orbit coupling or phonons."], "by_quantity": ["band gap, least direct gap: G₀W₀ from r²SCAN"], "in_general": "One step of many-body perturbation theory corrects a starting functional's band edges for screened exchange and correlation. Excitons, phonons and spin–orbit coupling, which usually lower absorption edges, are left out. Started from r²SCAN it averaged 0.1 eV above 24 simple solids' measured gaps, and started from HSE06 0.3, scattering by 0.2. Those tests extrapolated the basis, where this calculation takes the DFT code's correction for it, and their errors needn't hold where compact d or f levels form a band edge. The DFT code calculates the quasiparticle levels. Our own scripts extrapolate them in k-points, apply the DFT code's correction for the incomplete basis, interpolate the corrections onto the crystal's denser bands, and for heavy atoms may estimate spin–orbit coupling from its effect in r²SCAN."}, "notes": ["G₀W₀ from r²SCAN, by the DFT code, on the structure that r²SCAN+rVV10 relaxed in the DFT code, with the screening's full dependence on frequency and without spin–orbit coupling or phonons."], "caution": "Some of these results are doubtful; see the notes after them.", "values": {"band_gap_by_G₀W₀_from_r²SCAN_in_eV": 3.01, "least_direct_gap_by_G₀W₀_from_r²SCAN_in_eV": 3.37, "excess_of_the_least_direct_gap_over_the_band_gap_by_G₀W₀_from_r²SCAN_in_eV": 0.36}, "structure": {"cell": {"a": 6.005, "c": 13.597}, "sites": [["Cs", "4i", 0.2714, 0.2714, 0], ["Ag", "4e", 0, 0.5, 0.25], ["Ti", "2b", 0, 0, 0.25], ["S", "8o", 0.2158, 0.2158, 0.3513]], "relaxed_in": "r²SCAN+rVV10", "starting_structure": "a measured one from the Crystallography Open Database"}, "notes_on_the_results": {"notes": ["Band gap by G₀W₀: 3.01 eV, indirect, from M to Γ. The least direct gap is 3.37 eV, at M.", "In r²SCAN without rVV10, G₀W₀'s two edge states lie 1.77 eV apart. With bare exact exchange in place of r²SCAN's exchange and correlation they would lie 9.8 eV apart, so screening takes back 6.8 eV. The quasiparticles' weights Z are 0.77 at the top and 0.76 at the bottom.", "Convergence: 18 k-points, with the screening and the empty bands cut off at 100 eV, give an unconverged 2.88 eV between the final edge states. Extrapolating the mesh, from 9 and 18 points, changes that by 0.00 eV. The DFT code's own correction for the incomplete basis, taken from two further runs on that finer mesh, one without it and one with it and with the program's own choice of bands and screening cutoff, changes those states' separation by +0.13 eV. An edge lies between the mesh's points, where the correction is interpolated. The numerical error is about ±0.26 eV, mostly from the basis. That error's share from the basis isn't measured for this crystal, but is taken as 40% of the correction, and at least 0.25 eV.", "The compact d levels of Ag and Ti converge very slowly with the basis in GW, so where they form a band edge, the gap rests on the DFT code's correction for that basis, and may be off by a few tenths of an eV. But its accuracy isn't established for Ti, where the error may be larger. Spin–orbit coupling changes r²SCAN's gap by under 0.02 eV."], "on_the_method": {"caveats": ["The compact d levels of Ag and Ti converge very slowly with the basis in GW, so where they form a band edge, the gap rests on the DFT code's correction for that basis, and may be off by a few tenths of an eV. But its accuracy isn't established for Ti, where the error may be larger.", "An edge lies between the mesh's points, where the correction is interpolated. The numerical error is about ±0.26 eV, mostly from the basis. That error's share from the basis isn't measured for this crystal, but is taken as 40% of the correction, and at least 0.25 eV."], "uncertainty_of_the_calculation": {"band gap": "0.26 eV"}}}, "run_times": {"this_calculation": ["G₀W₀@r²SCAN quasiparticle energies with their ground state (18 atoms, 9 k-points, 1,205 bands, 100 eV screening cutoff): 36 s on 4 vCPUs (AMD EPYC).", "G₀W₀@r²SCAN quasiparticle energies with their ground state (18 atoms, 18 k-points, 1,205 bands, 100 eV screening cutoff): 2.2 min on 16 vCPUs (Intel Xeon).", "G₀W₀@r²SCAN quasiparticle energies without the basis correction, with their ground state (18 atoms, 18 k-points, 1,205 bands, 100 eV screening cutoff): 1.7 min on 16 vCPUs (Intel Xeon).", "G₀W₀@r²SCAN quasiparticle energies with the basis correction, with their ground state (18 atoms, 18 k-points, 693 bands, 100 eV screening cutoff): 70 s on 16 vCPUs (Intel Xeon).", "r²SCAN+rVV10 single point with band energies (18 atoms, 18 k-points, bands at 4 k-points): 7 s on 4 vCPUs (AMD EPYC).", "r²SCAN single point, 2 runs (18 atoms): 7 s (18 k-points) and 11 s (72 k-points) on 4 vCPUs (AMD EPYC).", "r²SCAN single point with band energies (18 atoms, 18 k-points, bands at 30 k-points): 36 s on 16 vCPUs (Intel Xeon).", "r²SCAN single point with band energies (18 atoms, 18 k-points, bands at 11 k-points): 7 s on 4 vCPUs (AMD EPYC).", "r²SCAN+SOC single point with band energies (18 atoms, 18 k-points, with a search for the band edges over many further k-points): 84 s on 16 vCPUs (Intel Xeon).", "Together these used 2.0 vCPU-hours."]}}